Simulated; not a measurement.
{"film": "amorphous Hf₂Si₂O₅N₂", "guest": "Cd", "method": "Plane-wave PAW DFT in our DFT code, at Γ, in fixed periodic cells with one added atom of the guest. Many starts were proposed by a learned potential, and r²SCAN found every structure here, with a cutoff of 330 eV, coarse grids and a held total spin. Energies are single points at those structures, with a free spin and the program's search for lower electronic states, in r²SCAN, r²SCAN+rVV10 and PBEsol at 570 eV, and in HSE06 and DD-PBE0 at 510 eV. (The cutoffs are smooth, and the program's warnings quote their upper ends, 10% higher.) Another method may prefer another site, spin or path than r²SCAN's. DD-PBE0 is PBE0 with 1/ε∞ of exact exchange, here 0.27. A full shell with a wide gap was tested for a magnetic state only in r²SCAN. There is no spin–orbit coupling, and no thermal or zero-point term. A cell's highest filled and lowest empty Kohn–Sham levels are given where they lie at the guest, shifted for its images, which can put them outside the gap.", "cells": "The film is modelled by 6 periodic cells, with no surface, which were chosen from 12 for a low energy, a wide gap and few dangling bonds. First the learned potential PET-MAD-S 1.6 quenched them from the melt at a median rate of about 70 K/ps, with springs to keep hot anions from pairing. r²SCAN, in an earlier build of our DFT code, then aged each by keeping whichever of over 100 local disturbances lowered it, and r²SCAN+rVV10 relaxed it to zero stress. This record uses 2 of them.", "check_against_measurements": "We found no measured energy of solution or charge level to check these against. Ten ions' bonds in silica, two silicate glasses and As₂Se₃ were a mean of 3.7% from those in X-ray absorption, and mostly too long, which missed our mark of 3%. The measured ions have compensating charges nearby, which these lack, and six are in a glass of another composition.", "known_errors": "Cells scatter by a median 0.14 eV, and in 10 trials another seed's first search moved the stablest energy by a mean of 0.15 eV (each about 6% of a typical one), and at worst by 0.65 eV. In cells four times as large, 9 energies at charge +1 moved by a mean of 0.02 eV (about 1%), 16 at +2 by 0.10 eV (2%), and 10 at higher charges by 0.25 eV (5%), and at worst by 0.53 eV. About a tenth of charged sites have a potential that is centred away from the guest, and can be further off. VASP's r²SCAN, at the same structures, differed from 21 energies of solution by a mean of 0.04 eV (1.5%). A search twice as hard found a site over 0.1 eV lower for 16 of 81 charges, and ended that much higher for 3. Real films have rarer and deeper sites, and other defects, than a few small cells do, and their density may differ.", "film_alone": {"atoms_in_a_cell": {"Hf": 20, "N": 20, "O": 50, "Si": 20}, "density_g_per_cm3": 6.31, "r²SCAN_permittivity_at_Γ_as_a_median_of_three_cells": {"static": 11.9, "optical": 3.76}, "gap_at_Γ_eV": {"r²SCAN": 3.48, "r²SCAN+rVV10": 3.44, "PBEsol": 3.03, "HSE06": 4.38, "DD-PBE0": 5.3}}, "definitions": "An energy of solution is that of moving one atom from its own crystal (hcp Cd, relaxed in each semilocal method on a dense mesh), or from the vacuum, to the lowest site found in a cell. Any electrons go to or from the middle of that method's gap. A real contact sets another Fermi level, and each eV higher adds the charge × 1 eV, so a negative energy needn't mean that the metal dissolves. A charge is the whole cell's, and needn't be the guest's oxidation state. Its images are corrected by Kumagai and Oba's scheme. Charges from 0 to +2 were tried. A learned potential relaxed over 100 starts in a cell, in its voids and its bonds, and at each charge r²SCAN relaxed the lowest few and some others. The guest replaces no atom, so a slow reaction with the film could end lower. A charge has values only if r²SCAN leaves no loose electron, hole or spin in the film in at least half of the cells, though the film's own bonds may take up or give a pair of electrons. A level under 0 or over the gap lies in a band. Two of the film's atoms count as bonded up to 0.33 Å over their covalent radii's sum, unless both are Si, Ge, B or P and they share two or more N, O or C neighbours. A bond is listed as broken or made only if their distance also changes by over 0.5 Å, and a metal's contacts with metals, Si or Ge aren't listed.", "stablest_charge_at_mid-gap": {"r²SCAN": "+2", "r²SCAN+rVV10": "+2", "PBEsol": "+2", "HSE06": "+2", "DD-PBE0": "+2"}, "its_mean_energy_of_solution_eV": {"from_its_crystal": {"r²SCAN": 0.85, "r²SCAN+rVV10": 0.61, "PBEsol": 0.86}, "from_the_free_atom": {"r²SCAN": -0.22, "r²SCAN+rVV10": -0.72, "PBEsol": -0.34, "HSE06": -0.1, "DD-PBE0": -0.2}}, "mean_charge_levels_over_the_valence_edge_eV": {"r²SCAN": {"+2/0": 1.88}, "r²SCAN+rVV10": {"+2/0": 1.84}, "PBEsol": {"+2/0": 1.67}, "HSE06": {"+2/0": 2.57}, "DD-PBE0": {"+2/0": 3.05}}, "methods_agree_on": {"the_stablest_charge": true, "the_sign_from_its_crystal": true, "the_sign_from_the_free_atom": true}, "by_charge": {"0": {"mean_from_its_crystal_eV": {"r²SCAN": 1.13, "r²SCAN+rVV10": 0.87, "PBEsol": 1.17}, "mean_from_the_free_atom_eV": {"r²SCAN": 0.06, "r²SCAN+rVV10": -0.46, "PBEsol": -0.03, "HSE06": 0.65, "DD-PBE0": 0.6}, "r²SCAN_lowest_sites": {"cell 1": {"from_its_crystal_eV": 1.82, "film's_bonds_changed": {"broken": {"Hf–N": 2, "Hf–O": 1, "Si–O": 1}, "made": {"Hf–O": 2, "Si–O": 1}}, "neighbours_Å": "O 2.31, Si 2.50, N 2.51", "guest's_Bader_charge_e": 0.64, "cell's_moment_μB": 0, "atoms_within_3.6_Å_of_the_guest_xyz": "O 1.80 -0.48 -1.36; Si -2.01 1.33 0.64; N 1.72 -0.74 1.67; O 2.25 1.80 0.07; O -0.62 -0.32 2.87; Si 0.92 0.17 2.82; O -0.60 -2.73 1.16; N 0.93 1.86 2.47; N -1.53 -0.74 -2.84; N -2.65 2.10 -0.75; O 1.25 -3.21 -0.55; O -1.80 2.10 2.14; Hf 3.45 -0.29 0.55; O -0.40 3.49 -0.51; Hf 1.53 -2.86 1.49; Hf 2.59 1.43 -2.02; Hf 1.66 -2.23 -2.27; O -3.36 0.56 1.17"}, "cell 2": {"from_its_crystal_eV": 0.43, "film's_bonds_changed": {"broken": {"Hf–O": 1}, "made": {"Hf–O": 1}}, "neighbours_Å": "O 2.42, O 2.43, O 2.48, Hf 2.94, Hf 3.30, Hf 3.59", "guest's_Bader_charge_e": 0.25, "cell's_moment_μB": 0, "highest_filled_level": {"over_the_film's_valence_edge_eV": 0.71, "share_on_the_guest": 0.42}, "atoms_within_3.6_Å_of_the_guest_xyz": "O 0.42 2.23 -0.86; O -1.66 0.85 -1.56; O 0.07 1.79 1.73; O -2.29 0.80 1.63; Hf 1.49 -2.29 1.10; Si -0.90 2.30 -1.75; O 2.88 -0.85 0.74; Si -1.19 1.41 2.63; O 2.69 1.85 0.10; Hf 3.04 0.14 -1.27; Si -2.07 -0.42 -2.54; N -1.97 -2.04 -1.89; N -0.51 -0.69 -3.31; O 0.48 -1.97 2.85; O -3.19 -1.36 0.56; Hf 1.23 3.19 0.88; Hf -2.10 -2.91 -0.09; O 0.57 -3.00 -1.89; N -0.21 -3.50 0.82"}}}, "+1": {"mean_from_its_crystal_eV": {"r²SCAN": 1.35, "r²SCAN+rVV10": 1.1, "PBEsol": 1.42}, "mean_from_the_free_atom_eV": {"r²SCAN": 0.28, "r²SCAN+rVV10": -0.23, "PBEsol": 0.23, "HSE06": 0.69, "DD-PBE0": 0.62}, "r²SCAN_lowest_sites": {"cell 1": {"from_its_crystal_eV": 1.65, "charge_correction_in_that_eV": 0.07, "film's_bonds_changed": {"broken": {"Hf–O": 2, "Hf–N": 2}, "made": {"Hf–O": 3, "Hf–N": 1}}, "neighbours_Å": "N 2.17, O 2.21, O 2.28, N 2.34", "guest's_Bader_charge_e": 1.24, "cell's_moment_μB": 1.0, "atoms_within_3.6_Å_of_the_guest_xyz": "N 0.69 2.06 -0.10; O 0.95 -1.68 1.08; O -1.91 -0.10 1.25; N -1.47 0.09 -1.81; O -0.27 -2.37 -1.51; O 1.32 0.89 2.43; O 1.91 -1.09 -1.98; Si -1.68 -1.61 -2.05; Hf 2.53 1.61 0.92; Si -0.23 3.06 0.89; O 2.87 1.08 -1.04; O -1.24 2.31 1.97; Si -0.95 1.39 -2.84; O 0.78 1.15 -3.01; Hf -3.30 0.22 -0.33; Hf 0.56 -3.31 0.13; Si -2.36 1.09 2.27; O 3.35 -0.22 1.22"}, "cell 2": {"from_its_crystal_eV": 1.06, "charge_correction_in_that_eV": 0.15, "film's_bonds_changed": "none", "neighbours_Å": "O 2.28, O 2.33, O 2.40, Hf 3.17", "guest's_Bader_charge_e": 0.77, "cell's_moment_μB": 1.0, "guest's_Hirshfeld_moment_μB": 0.44, "highest_filled_level": {"over_the_film's_valence_edge_eV": 0.23, "share_on_the_guest": 0.41}, "lowest_empty_level": {"over_the_film's_valence_edge_eV": 1.32, "share_on_the_guest": 0.43}, "atoms_within_3.6_Å_of_the_guest_xyz": "O 0.28 1.64 1.56; O -1.46 0.80 -1.62; O 0.64 2.08 -1.00; O -2.10 0.74 1.60; Si -0.69 2.23 -1.88; Si -0.96 1.37 2.56; O 2.99 -0.82 0.51; Hf 1.80 -2.40 1.05; Si -1.83 -0.48 -2.62; N -1.66 -2.05 -1.90; O -2.94 -1.40 0.51; N -0.22 -0.70 -3.35; Hf 1.48 3.05 0.66; O 2.95 1.80 -0.13; O 0.74 -1.96 2.76; Hf -1.89 -2.99 -0.12; Si -3.42 0.08 0.96; N 0.06 -3.49 0.75"}}}, "+2": {"mean_from_its_crystal_eV": {"r²SCAN": 0.85, "r²SCAN+rVV10": 0.61, "PBEsol": 0.86}, "mean_from_the_free_atom_eV": {"r²SCAN": -0.22, "r²SCAN+rVV10": -0.72, "PBEsol": -0.34, "HSE06": -0.1, "DD-PBE0": -0.2}, "r²SCAN_lowest_sites": {"cell 1": {"from_its_crystal_eV": 0.61, "charge_correction_in_that_eV": 0.33, "film's_bonds_changed": {"broken": {"Hf–O": 2, "Hf–N": 2}, "made": {"Hf–O": 3, "Hf–N": 1}}, "neighbours_Å": "N 2.17, O 2.22, O 2.28, N 2.33", "guest's_Bader_charge_e": 1.25, "cell's_moment_μB": 0, "atoms_within_3.6_Å_of_the_guest_xyz": "N 0.68 2.06 -0.08; O 0.97 -1.68 1.08; O -1.90 -0.14 1.25; N -1.49 0.08 -1.80; O -0.27 -2.38 -1.50; O 1.29 0.90 2.45; O 1.92 -1.09 -1.96; Si -1.68 -1.62 -2.02; Hf 2.52 1.60 0.94; Si -0.26 3.07 0.88; O 2.88 1.09 -1.01; O 0.77 1.16 -2.98; O -1.35 2.33 1.91; Si -0.96 1.38 -2.84; Hf -3.33 0.15 -0.31; Hf 0.60 -3.29 0.12; Si -2.38 1.03 2.27; O 3.33 -0.24 1.24"}, "cell 2": {"from_its_crystal_eV": 1.09, "charge_correction_in_that_eV": 0.52, "film's_bonds_changed": {"broken": {"Hf–O": 3, "Si–N": 1}, "made": {"Hf–O": 1, "Si–O": 1}}, "neighbours_Å": "N 2.21, N 2.32, N 2.41, O 2.53", "guest's_Bader_charge_e": 1.2, "cell's_moment_μB": 0, "highest_filled_level": {"over_the_film's_valence_edge_eV": -0.38, "share_on_the_guest": 0.02}, "lowest_empty_level": {"over_the_film's_valence_edge_eV": 2.15, "share_on_the_guest": 0.46}, "atoms_within_3.6_Å_of_the_guest_xyz": "N 1.87 -0.84 0.84; N -1.68 -0.80 1.38; N 1.24 2.00 0.50; O -1.64 1.88 0.37; O 0.35 0.34 2.75; Si -0.57 -1.01 2.65; Si 1.22 1.59 2.20; Si 3.11 -0.55 -0.21; Si 1.67 -2.43 1.44; N 0.34 -2.40 2.50; O 1.49 0.23 -3.20; Hf -0.32 3.50 0.44; Hf -3.17 0.75 1.44; O 3.31 0.96 -0.89; Si 2.66 2.37 -0.35; O -1.21 -3.38 -0.16"}}}}, "doubts": ["Some of these results are doubtful; see the notes after them."], "notes_on_the_results": {"doubts": ["At charge +1 in cell 1, in r²SCAN, r²SCAN+rVV10, PBEsol, HSE06 and DD-PBE0, an electron lies in the film, away from the guest."]}, "run_times": ["the guest's starting places, by geometry alone, 2 runs: 14 s each on 4 vCPUs (AMD EPYC 9755).", "relaxations with a learned potential, and not DFT, 12 runs (111 atoms): 6 to 35 s each on one shared H100.", "relaxations at each charge, in r²SCAN at the searches' cutoff, in our DFT code, 2 runs (111 atoms): 65 to 71 s each on one H100.", "single points in r²SCAN, then r²SCAN+rVV10, then PBEsol, with the search for lower states, in our DFT code, 8 runs (110 to 111 atoms): 100 to 632 s each on 8 vCPUs (AMD EPYC, AMD EPYC 9755).", "single points in HSE06, then DD-PBE0, with the search for lower states, in our DFT code, 2 runs (110 atoms): 17 to 23 s each on one H200.", "relaxations at each charge, in r²SCAN at the searches' cutoff, in our DFT code (111 atoms): 222 s on 4 vCPUs (AMD EPYC 9755).", "single points in HSE06, then DD-PBE0, with the search for lower states, in our DFT code, 6 runs (111 atoms): 17 to 39 s each on one H100.", "relaxations of the film with the guest taken out, in r²SCAN at the searches' cutoff, in our DFT code, 2 runs (110 atoms): 290 to 482 s each on 4 vCPUs (AMD EPYC 9755).", "single points in r²SCAN, with the search for lower states, in our DFT code, 2 runs (110 atoms): 101 to 235 s each on 8 vCPUs (AMD EPYC 9755).", "the free atom in r²SCAN, in our DFT code (1 atoms): 21 s on 8 vCPUs (AMD EPYC).", "the free atom in r²SCAN+rVV10, in our DFT code (1 atoms): 33 s on 8 vCPUs (AMD EPYC).", "the free atom in PBEsol, in our DFT code (1 atoms): 8 s on 8 vCPUs (AMD EPYC).", "the free atom in HSE06, in our DFT code (1 atoms): 29 s on 8 vCPUs (AMD EPYC).", "the free atom in DD-PBE0, in our DFT code (1 atoms): 70 s on 8 vCPUs (AMD EPYC 9755).", "the guest's own crystal, relaxed in r²SCAN, in our DFT code (2 atoms): 21 s on 8 vCPUs (AMD EPYC).", "the guest's own crystal, relaxed in r²SCAN+rVV10, in our DFT code (2 atoms): 26 s on 8 vCPUs (AMD EPYC).", "the guest's own crystal, relaxed in PBEsol, in our DFT code (2 atoms): 16 s on 8 vCPUs (AMD EPYC)."]}